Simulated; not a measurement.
{"formula": "Zr4SbAsP2", "space_group": "P-6m2", "property": "relaxed structure and formation energy", "method": {"name": "r²SCAN", "program": "dft", "known_error": "On compounds other than oxides and halides in our tests, it missed measured formation enthalpies by 0.06 eV per atom and volumes by 1.6% on average. Its competing phases and elements may have used any of our builds. Put on one zero, their energies agreed within 0.13 meV per atom in nine of ten, but about one magnetic run in fifty ended in another state."}, "notes": ["A learned potential took the relaxation's first steps, and DFT finished it. No distortion of lower symmetry was looked for, except any that an order of spins or orbitals brings, so the crystal may be unstable against one.", "The values with spin–orbit coupling rest on a further run, with no atom moved. All the others leave it out.", "The hull is built from a list of measured and predicted phases of these elements, in the same method. Most of those were relaxed by a learned potential and then loosely by DFT, which in a few left the potential's cell as it was.", "In our tests the cohesive energies of 22 transition metals missed by 0.4 eV per atom on average, and a compound carries its elements' errors in proportion.", "The states at the Fermi level are averaged over about 0.1 eV.", "A label such as Zr1 counts that element's sites, in the structure's order.", "Our list of phases has no other structure of this formula, so none was compared."], "structure": {"cell": {"a": 3.795, "c": 13.062}, "sites": [["Zr", "2g", 0, 0, 0.3661], ["Zr", "2h", "1/3", "2/3", 0.1517], ["Sb", "1a", 0, 0, 0], ["As", "1d", "1/3", "2/3", 0.5], ["P", "2i", "2/3", "1/3", 0.258]], "relaxed_in": "r²SCAN", "before_relaxation": {"source": "a calculated one from the Open Quantum Materials Database", "space_group": "P-6m2", "cell": {"a": 3.796, "c": 13.122}, "sites": [["Zr", "2g", 0, 0, 0.3659], ["Zr", "2h", "1/3", "2/3", 0.1523], ["Sb", "1a", 0, 0, 0], ["As", "1d", "1/3", "2/3", 0.5], ["P", "2i", "2/3", "1/3", 0.2583]]}}, "values": {"formation_energy_eV_per_atom": -1.391, "energy_above_hull_meV_per_atom": 3, "cohesive_energy_eV_per_atom": 5.76, "band_gap_eV": 0.0, "states_at_fermi_level_per_eV_per_atom": 0.25, "unenhanced_sommerfeld_coefficient_mJ_per_K2_per_mol_of_atoms": 0.59, "density_g_per_cm3": 6.36, "volume_Å3_per_atom": 20.37, "magnetic_order": "none", "formation_energy_with_spin_orbit_eV_per_atom": -1.392, "band_gap_with_spin_orbit_eV": 0.0, "states_at_fermi_level_with_spin_orbit_per_eV_per_atom": 0.25, "dimensions_of_bonding": 3, "is_polar": false, "nearest_neighbours_Å": {"Zr–P": 2.59, "Zr–As": 2.8, "Zr–Sb": 2.95}, "neighbours": {"Zr1": "3 P at 2.61 Å, 3 As at 2.80 Å and 10 Zr (1 at 3.50, 3 at 3.56 and 6 at 3.80 Å) [ZrP₃As₃ octahedron, angles 85 to 93°]", "Zr2": "3 P at 2.59 Å, 3 Sb at 2.95 Å and 9 Zr (3 at 3.56 and 6 at 3.80 Å)", "Sb": "6 Zr at 2.95 Å [trigonal prism]", "As": "6 Zr at 2.80 Å", "P": "6 Zr (3 at 2.59 and 3 at 2.61 Å)"}, "shortest_distances_of_other_pairs_Å": {"Sb–Sb": 3.8}, "lowest_mixture_of_other_formulas": [{"formula": "Zr2AsP", "space_group": "P6_3/mmc", "share_of_atoms": 0.5, "formation_energy_eV_per_atom": -1.499, "structure_is_by_analogy": true}, {"formula": "Zr2SbP", "space_group": "P6_3/mmc", "share_of_atoms": 0.5, "formation_energy_eV_per_atom": -1.289, "structure_is_from": "the Materials Project"}], "energy_above_that_mixture_meV_per_atom": 3}, "notes_on_the_results": {"notes": ["Through its 3 As and 3 P, Zr1 shares a face with 1 Zr, edges with 9 Zr, and corners with 9 Zr (Zr–As/P–Zr 134 to 180°). Through its 3 P, Zr2 shares edges with 3 Zr, and corners with 9 Zr (Zr–P–Zr 94 to 180°). That count leaves out Sb.", "The formation energy is relative to ω-Zr (lower in r²SCAN than its usual form), rhombohedral Sb, black As (not its usual form) and black P (measured enthalpies usually start from red P or else from white P, which lies higher).", "No lower state came from starting with parallel spins.", "Its electrons could fill whole bands, but these overlap the next by at least 0.90 eV."]}, "run_times": {"relaxation_and_ground_state": ["The learned potential PET-MAD, first guess at the structure, which DFT may not use (8 atoms): 13 s on 4 vCPUs (AMD EPYC).", "r²SCAN single point, 5 runs (8 atoms): from 8 s (243 k-points, light settings) to 19 s (676 k-points) on 4 vCPUs (AMD EPYC), summing to 68 s.", "r²SCAN relaxation (8 atoms, 300 k-points, 4 steps): 15 s on 4 vCPUs (AMD EPYC).", "r²SCAN single point with band energies (8 atoms, 363 k-points, bands at 123 k-points): 30 s on 4 vCPUs (AMD EPYC).", "r²SCAN single point with density of states (8 atoms, 192 k-points, 1,536-point k-mesh for the density of states): 23 s on 4 vCPUs (AMD EPYC).", "r²SCAN+SOC single point with density of states (8 atoms, 192 k-points, 1,536-point k-mesh for the density of states): 23 s on 16 vCPUs (AMD EPYC).", "Together these used 16 vCPU-minutes."]}}